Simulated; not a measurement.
{"formula": "LaNi2In", "space_group": "Pmma", "property": "Raman spectrum", "method": {"name": "harmonic modes at Γ, from force constants by perturbation theory in r²SCAN", "program": "The DFT code, with our own scripts for the modes and their symmetries", "known_error": "In our tests on 8 metals, half of 23 measured Raman lines were met within 2.1%, but three were 13 to 15% off."}, "notes": ["The lines' areas aren't calculated.", "The k-points can move a metal's low modes far: in our tests a denser mesh raised one by half in one metal, and made a large imaginary one real in another."], "caution": "Some of these results are doubtful; see the notes after them.", "structure": {"cell": {"a": 5.264, "b": 4.108, "c": 7.152}, "sites": [["La", "2e", 0.25, 0, 0.2716], ["Ni", "2b", 0, 0.5, 0], ["Ni", "2e", 0.25, 0, 0.8941], ["In", "2f", 0.25, 0.5, 0.6642]], "relaxed_in": "r²SCAN", "starting_structure": "a calculated one from the Materials Project"}, "values": {"lines_allowed_by_symmetry": 9, "strongest_line_cm-1": null, "strongest_line_percent_of_area": null, "strongest_line_efficiency_1e-9_per_cm_per_sr": null, "total_efficiency_1e-9_per_cm_per_sr": null, "lines": [{"frequency_cm-1": 29, "symmetry": "B2g", "kinetic_energy_and_motion": "La 48%, Ni 29%, In 23%"}, {"frequency_cm-1": 62, "symmetry": "B3g", "kinetic_energy_and_motion": "La 85%"}, {"frequency_cm-1": 67, "symmetry": "Ag", "kinetic_energy_and_motion": "In 38%, La 37%, Ni 25%"}, {"frequency_cm-1": 102, "symmetry": "B2g", "kinetic_energy_and_motion": "Ni 53%, In 46%"}, {"frequency_cm-1": 111, "symmetry": "B3g", "kinetic_energy_and_motion": "In 72%, La 15%"}, {"frequency_cm-1": 141, "symmetry": "Ag", "kinetic_energy_and_motion": "La 60%, In 35%"}, {"frequency_cm-1": 162, "symmetry": "Ag", "kinetic_energy_and_motion": "Ni 70%, In 28%"}, {"frequency_cm-1": 162, "symmetry": "B2g", "kinetic_energy_and_motion": "La 51%, In 31%, Ni 18%"}, {"frequency_cm-1": 209, "symmetry": "B3g", "kinetic_energy_and_motion": "Ni 85%"}], "optical_modes_by_where_symmetry_allows_them": {"Raman": "3Ag + 3B2g + 3B3g", "infrared": "4B1u + 3B2u + 4B3u", "neither Raman nor infrared": "Au"}}, "ground_state": {"method": "r²SCAN", "program": "dft", "energy_above_hull_meV_per_atom": 4, "magnetic_order": "none"}, "notes_on_the_results": {"notes": ["In r²SCAN the crystal has no gap, so any laser would be in resonance.", "A separate calculation of its harmonic spectrum, by frozen waves, found no imaginary mode at its own wavevectors."]}, "run_times": {"this_property": ["r²SCAN DFPT Γ-point phonons with their ground state (8 atoms, 560 k-points): 13 min on 16 vCPUs (AMD EPYC)."]}}